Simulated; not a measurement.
{"formula": "Ca3Ni2Ge3", "space_group": "Cmcm", "property": "Bader charges", "method": {"name": "r²SCAN, with Bader's analysis of the density", "program": "our DFT code", "known_error": "In our tests on over 100 crystals, our DFT code's and VASP's mean charges of an element differed by 0.01 e in the median, and by about 0.3 e at most, in perchlorates, where our DFT code's match a calculation with all the electrons."}, "notes": ["Sites are numbered by element in the order of the structure's list, and are given only where an element's atoms differ by 0.05 e or more.", "A Bader charge is not an oxidation state: in a salt it's usually smaller, and in an alloy it also counts how the atoms share the space.", "Our own script averages the atoms' charges, and gives any maximum of the density on a bond between two like atoms of a non-metal or metalloid to those atoms.", "Electrons between the atoms, as in an electride, count as an atom's unless the density has a maximum there."], "structure": {"cell": {"a": 4.211, "b": 10.673, "c": 14.119}, "sites": [["Ca", "4c", 0, 0.1332, 0.25], ["Ca", "8f", 0, 0.4213, 0.1097], ["Ni", "8f", 0, 0.2869, 0.5954], ["Ge", "4c", 0, 0.8285, 0.25], ["Ge", "8f", 0, 0.139, 0.0391]], "relaxed_in": "r²SCAN", "starting_structure": "a calculated one from the Alexandria database"}, "values": {"mean_charges_e": {"Ca": 1.35, "Ni": -0.6, "Ge": -0.95}, "charges_of_unlike_sites_e": {"Ge1": -1.45, "Ge2": -0.7}, "mean_basin_volumes_Å3": {"Ca": 14.0, "Ni": 18.3, "Ge": 26.6}}, "ground_state": {"method": "r²SCAN", "program": "our DFT code", "energy_above_hull_meV_per_atom": 36, "magnetic_order": "none"}, "run_times": {"this_property": ["Our DFT code, r²SCAN single point with Bader charges (16 atoms, 288 k-points): 19 s on 16 vCPUs (AMD EPYC)."]}}